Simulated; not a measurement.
{"formula": "Bi5Fe2O12", "space_group": "C2/m", "property": "relaxed structure and formation energy", "method": {"name": "r²SCAN+U (U = 2.5 eV on Fe)", "program": "dft", "known_error": "On oxides and halides with a U in our tests, it missed measured formation enthalpies by 0.03 eV per atom and volumes by 1% on average. Its competing phases and elements may have used one too. Put on one zero, their energies agreed within 0.13 meV per atom in nine of ten, but about one magnetic run in fifty ended in another state."}, "notes": ["A learned potential took the relaxation's first steps, and DFT finished it. No distortion of lower symmetry was looked for, except any that an order of spins or orbitals brings, so the crystal may be unstable against one.", "The values with spin–orbit coupling rest on a further run, with no atom moved and the spins started along c. All the others leave it out. In our tests on four compounds of Pb, formation energies lay 0.12 eV per atom below measured enthalpies on average without the coupling, and 0.03 below with it.", "The hull is built from a list of measured and predicted phases of these elements, in the same method. Most of those were relaxed by a learned potential and then loosely by DFT, which in a few left the potential's cell as it was.", "The energies of the metals with a U, and of O₂, F₂ and Cl₂, each have a shift that is fitted to measured formation enthalpies.", "A label such as Bi1 counts that element's sites, in the structure's order.", "The formation energy is relative to rhombohedral Bi, Fe's fitted energy and O₂'s fitted energy.", "Our list of phases has no other structure of this formula, so none was compared.", "Its gap is called direct or indirect in the zone of the magnetic cell, which is 4 times as large as the crystal's primitive cell and folds its bands.", "In our tests on oxides, the gap in r²SCAN with a U missed measured ones by 0.5 eV on average, and was about as often too wide as too narrow.", "r²SCAN+U can choose the wrong magnetic order, or give one to a crystal that really has none."], "caution": "Some of these results are doubtful; see the notes after them.", "structure": {"cell": {"a": 12.534, "b": 6.088, "c": 7.127, "beta": 107.97}, "sites": [["Bi", "2a", 0, 0, 0], ["Bi", "4i", 0.3167, 0, 0.6625], ["Bi", "4i", 0.3122, 0, 0.1509], ["Fe", "4h", 0, 0.2348, 0.5], ["O", "4i", -0.0008, 0, 0.3053], ["O", "4i", 0.5008, 0, 0.6868], ["O", "8j", 0.1326, 0.2349, 0.0722], ["O", "8j", 0.1665, 0.2698, 0.5896]], "relaxed_in": "r²SCAN+U (U = 2.5 eV on Fe)", "before_relaxation": {"source": "a calculated one from the Alexandria database", "space_group": "C2/m", "cell": {"a": 12.604, "b": 6.138, "c": 7.234, "beta": 107.03}, "sites": [["Bi", "2a", 0, 0, 0], ["Bi", "4i", 0.3128, 0, 0.6585], ["Bi", "4i", 0.3145, 0, 0.1494], ["Fe", "4h", 0, 0.2375, 0.5], ["O", "4i", 0.0023, 0, 0.3084], ["O", "4i", 0.4996, 0, 0.6857], ["O", "8j", 0.1357, 0.2359, 0.0652], ["O", "8j", 0.1666, 0.2698, 0.589]]}}, "values": {"formation_energy_eV_per_atom": -1.329, "energy_above_hull_meV_per_atom": 56, "band_gap_eV": 0.13, "gap_is_direct": false, "least_direct_gap_eV": 0.18, "density_g_per_cm3": 8.66, "volume_Å3_per_atom": 13.61, "magnetic_order": "antiferromagnetic", "kind_of_order_is_decided_in_this_method": true, "net_moment_μB_per_formula_unit": 0.0, "formation_energy_with_spin_orbit_eV_per_atom": -1.199, "band_gap_with_spin_orbit_eV": 0.13, "dimensions_of_bonding": 3, "is_polar": false, "nearest_neighbours_Å": {"Fe–O": 1.99, "Bi–O": 2.13}, "neighbours": {"Bi1": "6 O (4 at 2.13 and 2 at 2.18 Å) [BiO₆ octahedron, angles 84 to 96°]", "Bi2": "7 O at 2.26 to 2.43 Å", "Bi3": "7 O (3 at 2.27, 2 at 2.51 and 2 at 2.58 Å)", "Fe": "6 O (2 at 1.99, 2 at 2.00 and 2 at 2.09 Å) [FeO₆ octahedron, angles 79 to 96°]", "O1": "2 Fe at 1.99 Å and 1 Bi at 2.18 Å", "O2": "2 Fe at 2.09 Å and 2 Bi at 2.26 and 2.27 Å", "O3": "4 Bi (1 at 2.13 and 3 at 2.42 to 2.58 Å)", "O4": "1 Fe at 2.00 Å and 3 Bi (1 at 2.27, 1 at 2.34 and 1 at 2.43 Å)"}, "shortest_distances_of_other_pairs_Å": {"Fe–Fe": 2.86, "Bi–Fe": 3.27, "Bi–Bi": 3.5}, "lowest_mixture_of_other_formulas": [{"formula": "Bi4O7", "space_group": "P-1", "share_of_atoms": 0.579, "formation_energy_eV_per_atom": -1.291, "structure_is_from": "the Materials Project"}, {"formula": "Fe2O3", "space_group": "R-3c", "share_of_atoms": 0.263, "formation_energy_eV_per_atom": -1.703, "structure_is_from": "the Materials Project"}, {"formula": "BiO2", "space_group": "C2/c", "share_of_atoms": 0.158, "formation_energy_eV_per_atom": -1.199, "structure_is_from": "the Materials Project"}], "energy_above_that_mixture_meV_per_atom": 56}, "notes_on_the_results": {"notes": ["Through its 6 O, Bi1 shares edges with 2 Bi, and corners with 8 Bi (Bi–O–Bi 129°) and 4 Fe. Through its 7 O, Bi2 shares edges with 6 Bi and 2 Fe, and corners with 3 Bi and 2 Fe. Through its 7 O, Bi3 shares edges with 7 Bi and 2 Fe, and corners with 3 Bi. Through its 6 O, Fe shares edges with 4 Bi and 2 Fe, and corners with 4 Bi.", "In its magnetic order, a distortion shifts atoms by up to 0.06 Å, which is averaged out in the structure that is given.", "Occupations of the d shells' natural orbitals, out of 1 for each spin, with U = 2.5 eV on Fe: Fe, majority 1.00 × 2, 0.99 × 2, 0.98 and minority 0.26 × 2, 0.11, 0.10, 0.08.", "The electrons with a U may settle in several states, and this is the lowest that a search found in this cell.", "Spin–orbit coupling changes the gap by at most a third, and on average narrows the direct gaps by under a third of the least one, so the bands are taken not to be inverted by it. Its band edges weren't searched for again with spin–orbit coupling, so its gap with that may be too wide."]}, "run_times": {"relaxation_and_ground_state": ["The learned potential PET-OMat, first guess at the structure, which DFT may not use (19 atoms): 9 s on 4 vCPUs (AMD EPYC).", "r²SCAN+U single point, 3 runs (19 atoms, 48 k-points, spin-polarised): 15 to 24 s each on 4 vCPUs, summing to 60 s.", "r²SCAN+U single point, 22 runs: from 7 s (19 atoms, 120 k-points, light settings) to 2.3 min (76 atoms, 96 k-points, spin-polarised) on 16 vCPUs (AMD EPYC), summing to 14 min.", "r²SCAN+U single point (19 atoms, 384 k-points, spin-polarised): 4 s on one H100 GPU.", "r²SCAN+U search for the lowest filling of the orbitals (19 atoms, 12 k-points, spin-polarised, light settings): 49 s on 4 vCPUs (Intel Xeon Platinum 8488C).", "r²SCAN+U search for the lowest filling of the orbitals (76 atoms, 4 k-points, spin-polarised, light settings): 27 s on 16 vCPUs (AMD EPYC).", "r²SCAN+U relaxation, 3 runs (spin-polarised): from 64 s (19 atoms, 144 k-points, 7 steps) to 6.0 min (76 atoms, 45 k-points, 12 steps) on 16 vCPUs, summing to 8.8 min.", "r²SCAN+U single point with band energies, 4 runs (76 atoms, spin-polarised): from 62 s (12 k-points, bands at 12 k-points) to 4.8 min (96 k-points, bands at 81 k-points) on 16 vCPUs (AMD EPYC), summing to 12 min.", "r²SCAN+U+SOC single point with band energies (76 atoms, 12 k-points, bands at 12 k-points): 33 min on 32 vCPUs (Intel Xeon).", "Together these used 27 vCPU-hours and 4 s of an H100."]}}